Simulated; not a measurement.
{"formula": "CrSnSe4", "space_group": "C2/m", "property": "relaxed structure and formation energy", "method": {"name": "r²SCAN+rVV10", "program": "dft", "known_error": "On layered crystals in our tests, it missed measured formation enthalpies by 0.08 eV per atom and volumes by 1.9% on average. Its competing phases and elements may have used any of our builds. Put on one zero, their energies agreed within 0.13 meV per atom in nine of ten, but about one magnetic run in fifty ended in another state."}, "notes": ["A learned potential took the relaxation's first steps, and DFT finished it. No distortion of lower symmetry was looked for, except any that an order of spins or orbitals brings, so the crystal may be unstable against one.", "The values with spin–orbit coupling rest on a further run, with no atom moved and the spins started along c. All the others leave it out.", "The hull is built from a list of measured and predicted phases of these elements, in the same method. Most of those were relaxed by a learned potential and then loosely by DFT, which in a few left the potential's cell as it was.", "In our tests the cohesive energies of 22 transition metals missed by 0.4 eV per atom on average, and a compound carries its elements' errors in proportion.", "The states at the Fermi level are averaged over about 0.1 eV.", "A label such as Se1 counts that element's sites, in the structure's order.", "The formation energy is relative to antiferromagnetic bcc Cr, grey Sn and trigonal Se.", "Our list of phases has no other structure of this formula, so none was compared.", "Without a U, r²SCAN+rVV10 can turn an insulating sulfide or selenide with moments into a metal, as r²SCAN did GaV₄S₈ in our tests, though most such metals had no gap in HSE06 either.", "r²SCAN+rVV10 can give a metal moments that are too large, or that the real one lacks, and can choose the wrong order."], "structure": {"cell": {"a": 11.933, "b": 3.651, "c": 6.566, "beta": 101.39}, "sites": [["Cr", "2a", 0, 0, 0], ["Sn", "2d", 0, 0.5, 0.5], ["Se", "4i", 0.13, 0, 0.3519], ["Se", "4i", 0.3775, 0, 0.1107]], "relaxed_in": "r²SCAN+rVV10", "before_relaxation": {"source": "a calculated one from the Alexandria database", "space_group": "C2/m", "cell": {"a": 12.416, "b": 3.624, "c": 6.677, "beta": 99.44}, "sites": [["Cr", "2a", 0, 0, 0], ["Sn", "2d", 0, 0.5, 0.5], ["Se", "4i", 0.1258, 0, 0.3335], ["Se", "4i", 0.382, 0, 0.1169]]}}, "values": {"formation_energy_eV_per_atom": -0.506, "energy_above_hull_meV_per_atom": 64, "cohesive_energy_eV_per_atom": 3.51, "band_gap_eV": 0.0, "states_at_fermi_level_per_eV_per_atom": 0.51, "unenhanced_sommerfeld_coefficient_mJ_per_K2_per_mol_of_atoms": 1.21, "density_g_per_cm3": 5.76, "volume_Å3_per_atom": 23.37, "magnetic_order": "antiferromagnetic", "kind_of_order_is_decided_in_this_method": true, "net_moment_μB_per_formula_unit": 0.0, "formation_energy_with_spin_orbit_eV_per_atom": -0.506, "band_gap_with_spin_orbit_eV": 0.0, "states_at_fermi_level_with_spin_orbit_per_eV_per_atom": 0.49, "dimensions_of_bonding": 2, "is_polar": false, "nearest_neighbours_Å": {"Cr–Se": 2.52, "Sn–Se": 2.68}, "neighbours": {"Cr": "6 Se (2 at 2.52 and 4 at 2.53 Å) [CrSe₆ octahedron]", "Sn": "6 Se (2 at 2.68 and 4 at 2.70 Å) [SnSe₆ octahedron, angles 84 to 96°]", "Se1": "1 Cr at 2.52 Å and 2 Sn at 2.70 Å", "Se2": "2 Cr at 2.53 Å and 1 Sn at 2.68 Å"}, "shortest_distances_of_other_pairs_Å": {"Cr–Cr": 3.65, "Sn–Sn": 3.65, "Cr–Sn": 3.76}, "lowest_mixture_of_other_formulas": [{"formula": "SnSe2", "space_group": "P-3m1", "share_of_atoms": 0.5, "formation_energy_eV_per_atom": -0.443, "structure_is_from": "the Materials Project"}, {"formula": "Cr2Se3", "space_group": "R-3", "share_of_atoms": 0.417, "formation_energy_eV_per_atom": -0.834, "structure_is_from": "the Materials Project"}, {"formula": "Se", "share_of_atoms": 0.083}], "energy_above_that_mixture_meV_per_atom": 64}, "notes_on_the_results": {"notes": ["Through its 6 Se, Cr shares edges with 2 Cr and 4 Sn. Through its 6 Se, Sn shares edges with 4 Cr and 2 Sn.", "The strongest bonds, judged by their lengths, form layers, and the shortest contact between those is Se–Se at 3.60 Å."]}, "run_times": {"relaxation_and_ground_state": ["The learned potential PET-OMat, first guess at the structure, which DFT may not use (6 atoms): 10 s on 4 vCPUs (AMD EPYC).", "r²SCAN+rVV10 single point, 2 runs (6 atoms): 12 s (60 k-points, spin-polarised) and 15 s (384 k-points, light settings) on 4 vCPUs (AMD EPYC).", "r²SCAN+rVV10 single point, 7 runs (spin-polarised, light settings): from 11 s (6 atoms, 384 k-points) to 41 s (24 atoms, 96 k-points) on 16 vCPUs (AMD EPYC), summing to 1.9 min.", "r²SCAN+rVV10 relaxation, 5 runs (spin-polarised): from 20 s (6 atoms, 288 k-points, 6 steps) to 37 s (12 atoms, 405 k-points, 2 steps) on 16 vCPUs (AMD EPYC), summing to 2.4 min.", "r²SCAN+rVV10 single point with band energies (12 atoms, 405 k-points, bands at 239 k-points, spin-polarised): 59 s on 16 vCPUs (AMD EPYC).", "r²SCAN+rVV10 single point with density of states (12 atoms, 90 k-points, 720-point k-mesh for the density of states, spin-polarised): 33 s on 16 vCPUs (AMD EPYC).", "r²SCAN+rVV10+SOC single point with density of states (12 atoms, 90 k-points, 720-point k-mesh for the density of states): 1.8 min on 16 vCPUs (AMD EPYC).", "Together these used 2.1 vCPU-hours."]}}